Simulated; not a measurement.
{"formula": "Mg4Ag2Zn", "space_group": "R-3m", "property": "electric field gradients and quadrupole couplings", "method": {"name": "r²SCAN", "program": "dft", "known_error": "In our tests on 74 crystals, 83 quadrupole couplings of various elements lay typically 10% from the measured ones, and within 25% four times in five, though small ones can be far off."}, "notes": ["The gradients are for atoms at rest. Vzz is the tensor's principal value of largest size. A coupling is the size of eQVzz/h, for the isotope's tabulated quadrupole moment Q (Stone, IAEA, INDC(NDS)-0833, 2021). A site's number counts its element's sites in the structure's order."], "caution": "Some of these results are doubtful; see the notes after them.", "values": {"sites": {"Mg1": {"Vzz_1e21_V_per_m2": -0.9, "asymmetry": 0.0, "isotope": "25Mg", "quadrupole_coupling_size_MHz": 4.32, "highest_NQR_line_MHz": 1.3}, "Mg2": {"Vzz_1e21_V_per_m2": 0.97, "asymmetry": 0.0, "isotope": "25Mg", "quadrupole_coupling_size_MHz": 4.66, "highest_NQR_line_MHz": 1.4}, "Ag": {"Vzz_1e21_V_per_m2": -0.41, "asymmetry": 0.0}, "Zn": {"Vzz_1e21_V_per_m2": 0.26, "asymmetry": 0.0, "Vzz_axis": "along c (towards a neighbouring Mg)", "isotope": "67Zn", "quadrupole_coupling_size_MHz": 0.781, "highest_NQR_line_MHz": 0.234}}}, "structure": {"cell": {"a": 4.619, "c": 22.3}, "sites": [["Mg", "6c", 0, 0, 0.1283], ["Mg", "6c", 0, 0, 0.38], ["Ag", "6c", 0, 0, 0.2538], ["Zn", "3a", 0, 0, 0]], "relaxed_in": "r²SCAN", "starting_structure": "a calculated one from the Alexandria database"}, "ground_state": {"method": "r²SCAN", "program": "dft", "energy_above_hull_meV_per_atom": 65, "magnetic_order": "none"}, "notes_on_the_results": {"notes": ["At Zn, a coarser mesh of k-points changes the gradient by 20%.", "At Mg1, Mg2 and Ag, a coarser mesh of k-points may change the gradient by up to a quarter, or by 0.04 × 10²¹ V/m² where it is small."]}, "run_times": {"this_property": ["r²SCAN single point with electric field gradients (7 atoms, 2,916 k-points): 13 s on 16 vCPUs (Intel Xeon).", "r²SCAN single point with electric field gradients (7 atoms, 1,372 k-points): 20 s on 4 vCPUs (Intel Xeon).", "Together these used 4.8 vCPU-minutes."]}}